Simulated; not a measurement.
{"formula": "Sc2MgPt3", "space_group": "P4/mmm", "property": "optical response and colour of a metal", "method": {"name": "r²SCAN", "program": "dft", "known_error": "In our tests on 21 metals, its reflectance near 633 nm missed the measured one by 4 percentage points in the median, but by 19 to 28 in copper, TiN and AuAl₂, and in an earlier test by 38 in VN."}, "notes": ["The spectrum is that of independent particles, without local fields or spin–orbit coupling. The free electrons' damping isn't calculated, but taken as 0.1 eV. The transitions between bands are smeared by 0.1 eV, and their lifetimes, which would smooth peaks and dips, are left out.", "A reflectance is a flat surface's at normal incidence, and the colour is that of its mirror reflection in daylight. They and ε are means over polarisations. The film is free-standing and has that mean ε, and the sunlight is AM1.5G. The sphere is far smaller than the wavelength, and a value for a range is a mean over photon energy.", "The lowest plasmon is taken as the first energy at which ε₁ rises through zero with an ε₂ under 2, or under 5 if that zero is sharp. The strongest peak of energy loss can lie far higher. Over 8 eV ε₁ often grazes zero, so the plasmon can be many eV wide, and another zero could have counted. Its energy hasn't been tested against measurement."], "structure": {"cell": {"a": 3.266, "c": 9.586}, "sites": [["Sc", "2g", 0, 0, 0.3265], ["Mg", "1a", 0, 0, 0], ["Pt", "1d", 0.5, 0.5, 0.5], ["Pt", "2h", 0.5, 0.5, 0.163]], "relaxed_in": "r²SCAN", "starting_structure": "a calculated one from the Alexandria database"}, "values": {"unscreened_plasma_energy_of_free_electrons_eV": 6.89, "least_unscreened_plasma_energy_over_polarisations_eV": 6.7, "polarisation_of_plasmon_and_onset": "none, as they are those of the mean ε", "lowest_plasmon_eV": 11.64, "interband_onset_eV": null, "reflectance_percent": {"450 nm": 42, "550 nm": 56, "633 nm": 67, "650 nm": 68}, "permittivity_at_633_nm": {"ε1": -9.1, "ε2": 10}, "interband_ε2": {"0.5 eV": 43, "0.75 eV": 21, "1 eV": 15, "1.25 eV": 12, "1.5 eV": 14, "2 eV": 8.9, "3 eV": 4.9, "5 eV": 13}, "plasmonic_quality_−ε1/ε2_at_633_nm": 0.9, "colour_CIELAB": {"L*": 81, "a*": 1, "b*": 17, "C*": 17}, "sunlight_absorbed_by_an_opaque_piece_percent": 32, "daylight_through_a_10_nm_film_percent": 42, "width_of_hyperbolic_range_eV": 0.0, "absorption_of_a_small_sphere_in_water_um2_per_um3": {"400 to 700 nm": 32, "700 to 1350 nm": 4.7}, "mean_interband_ε2_from_800_to_2500_nm": 18}, "ground_state": {"method": "r²SCAN", "program": "dft", "energy_above_hull_meV_per_atom": 10, "magnetic_order": "none"}, "notes_on_the_results": {"notes": ["The free electrons' plasma energy is 6.89 eV (6.7 across c and 7.2 along c). The mean ε₁ first rises through zero at 2.97 eV, but with an ε₂ of 5.2 that is too damped to count as a plasmon. The lowest zero that is sharp, or has little loss, is the plasmon at 11.64 eV.", "Up to 8 eV, the mean ε₂ of the transitions between bands has a local peak of 13 at 4.8 eV. It is already over 1 at 0.3 eV, the lowest energy that is looked at, so no onset is given. A clear window, in which it stays under 1 just above the plasmon, is looked for only where the plasmon lies under 5 eV.", "At 633 nm, by axis, ε is −8.6 + 12i across c and −10 + 6.3i along c. Depending on the polarisation, it reflects 64% across c and 74% along c, a contrast of 11 points by the unrounded values.", "Between 0.5 and 5 eV, a small sphere of it in water absorbs with its most prominent peak at 2.84 eV, where its cross-section for each volume is 45 μm² per μm³ and ε is −1.9 + 5.9i for the polarisation that absorbs most. The sphere's plasmon needs ε₁ near −3.5 and a small ε₂.", "From 4.85 eV to 5.30 eV, ε₁ is negative for one polarisation and positive for another, and that is the widest of several such stretches. But to count as hyperbolic it has to be larger in size than ε₂ in both, and no such range is 0.05 eV wide. Within that stretch it comes nearest at 4.98 eV, where ε is −2.0 + 13i across c and 2.1 + 13i along c."]}, "run_times": {"this_property": ["r²SCAN single point with independent-particle optics (6 atoms, 588 k-points, 147-point k-mesh for the optics, 102 bands, k·p interpolation between the k-points): 38 s on 4 vCPUs (AMD EPYC)."]}}